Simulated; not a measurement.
{"material": "NiAl(110) on OsB₂(110) (ruthenium diboride structure)", "family": "metal films on borides", "design": {"metal": "NiAl(110)", "substrate": "OsB2(110)"}, "interface": "NiAl(110) on OsB₂(110) (ruthenium diboride structure)", "metal_structure": "caesium chloride", "model": "A clean film on a clean face, at 0 K. It is strained to a common cell with at least six of its atoms to a layer, and never to a smaller one or a multiple of that, even where the two lattices match, so it usually meets the face at many different sites. The work of adhesion is the work to part them, or twice the metal's surface energy if that is less. The contact angle follows from it by the Young–Dupré equation.", "method": "r²SCAN+rVV10 with PAW at 450 eV, in the DFT code. The learned potential PET-MAD searched for the face's reconstruction and the film's placing, and DFT relaxed the lowest that it found, with the ceramic's lower half held and the film's outer layers rigid. There is no dipole correction. Each material's crystal and surface energy, and an insulator's band edges, were calculated once beforehand, and aren't among this design's timed runs.", "check_against_measurements": {"summary": "The work of adhesion was compared with published wetting, mostly read at second hand (Samsonov 1973, Passerone 2006 and 2007, and others). Nearly all is of liquid drops, whose works were divided by 0.78, the median ratio of the liquids' measured tensions to the calculated surface energies. On 18 pairs, changes were 1.21 J/m² off, against 1.36 for predicting none. All 18 were calculated to wet fully, though 13 were measured at over 90°, perhaps on oxidised faces. Each value is then twice the metal's surface energy, whatever the substrate. With one disputed pair, Cu on TiB₂, the method is no better than predicting no change. The height is unchecked. Those pairs are all on TiB₂, ZrB₂ and HfB₂, so the other borides are unchecked, as are films of Sb, Bi and compounds.", "properties": {"work of adhesion": {"bar": "missed, with an error in a change of 1.21 J/m² where at most 0.45 was allowed, and 55% of signs right where 80% were needed", "least_change_taken_as_resolved": "1.3 J/m²"}}}, "warnings": ["The film is perfectly ordered, and none of its elements is let gather at a face. Its contact angle is only formal."], "work_of_adhesion_J_per_m2": 3.41, "work_to_part_J_per_m2": 3.41, "work_to_part_before_sides_relax_J_per_m2": 4.09, "work_to_part_by_PET_MAD_J_per_m2": 2.79, "given_back_as_sides_relax_J_per_m2": {"film": 0.43, "ceramic": 0.25}, "contact_angle_degrees": 45, "metal_surface_energy_J_per_m2": 2.0, "ceramic_surface_energy_mean_of_both_faces_J_per_m2": 2.48, "first_layer_above_highest_ceramic_atom_angstrom": 1.6, "first_layer_to_nearest_ceramic_atom": {"Al–B": {"least_angstrom": 2.19, "mean_angstrom": 2.37, "film_atoms": 6, "film_atoms_near_the_least": 4, "near_means_within_angstrom": 0.35}, "Al–Os": {"least_angstrom": 2.57, "mean_angstrom": 2.73, "film_atoms": 6, "film_atoms_near_the_least": 6, "near_means_within_angstrom": 0.35}, "Ni–B": {"least_angstrom": 2.03, "mean_angstrom": 2.1, "film_atoms": 6, "film_atoms_near_the_least": 6, "near_means_within_angstrom": 0.35}, "Ni–Os": {"least_angstrom": 2.63, "mean_angstrom": 2.74, "film_atoms": 6, "film_atoms_near_the_least": 6, "near_means_within_angstrom": 0.35}}, "in_the_top_angstrom_of_a_cell_of_the_bare_face": "4 B and 2 Os", "area_angstrom2": 67.0, "film_principal_strains": [0.0076, -0.0401], "angle_as_laid_between_film_shortest_in_plane_bond_and_face_shortest_repeat_degrees": 34.0, "k_mesh": [4, 3, 1], "crystals": ["OsB₂ is indexed in Pmmn, with a = 2.871 Å, b = 4.674 Å, c = 4.071 Å, as DFT relaxed it. It started from the Crystallography Open Database's entry 1510804, which PET-MAD relaxed first.", "NiAl is indexed in Pm-3m, with a = 2.857 Å, as DFT relaxed it. It started from the Crystallography Open Database's entry 9008802, which PET-MAD relaxed first."], "structure_relaxed_by_PET_MAD": {"cell_angstrom": [[-5.485, 4.071, 0.0], [-5.485, -8.143, 0.0], [0.0, 0.0, 27.173]], "elements": ["B", "B", "B", "B", "B", "B", "Os", "Os", "Os", "Os", "Os", "Os", "B", "B", "B", "B", "B", "B", "B", "B", "B", "B", "B", "B", "Os", "Os", "Os", "Os", "Os", "Os", "B", "B", "B", "B", "B", "B", "B", "B", "B", "B", "B", "B", "Os", "Os", "Os", "Os", "Os", "Os", "B", "B", "B", "B", "B", "B", "B", "B", "B", "B", "B", "B", "Os", "Os", "Os", "Os", "Os", "Os", "B", "B", "B", "B", "B", "B", "Al", "Al", "Al", "Al", "Al", "Al", "Ni", "Ni", "Ni", "Ni", "Ni", "Ni", "Al", "Al", "Al", "Al", "Al", "Al", "Ni", "Ni", "Ni", "Ni", "Ni", "Ni", "Al", "Al", "Al", "Al", "Al", "Al", "Ni", "Ni", "Ni", "Ni", "Ni", "Ni", "Al", "Al", "Al", "Al", "Al", "Al", "Ni", "Ni", "Ni", "Ni", "Ni", "Ni"], "positions_angstrom": [[-7.196, -2.596, 5.5], [-7.196, -6.668, 5.5], [-7.196, 1.475, 5.5], [-4.453, -5.548, 5.5], [-4.453, 2.595, 5.5], [-4.453, -1.476, 5.5], [-8.029, -0.624, 5.966], [-8.029, -4.695, 5.966], [-2.544, -0.624, 5.966], [-5.286, -7.52, 5.967], [-5.286, 0.622, 5.967], [-5.286, -3.449, 5.967], [-6.059, -1.456, 6.246], [-6.059, -5.528, 6.246], [-6.059, 2.615, 6.246], [-8.802, -2.616, 6.247], [-3.316, 1.455, 6.247], [-3.316, -2.616, 6.247], [-5.69, -2.594, 7.864], [-5.69, -6.666, 7.864], [-5.69, 1.477, 7.864], [-8.433, -1.477, 7.864], [-8.433, -5.548, 7.864], [-2.948, -1.477, 7.864], [-6.463, -0.621, 8.377], [-6.463, -4.693, 8.377], [-0.978, -0.621, 8.377], [-9.205, -3.449, 8.376], [-3.72, 0.622, 8.376], [-3.72, -3.449, 8.376], [-4.494, -5.542, 8.829], [-4.494, 2.6, 8.829], [-4.494, -1.471, 8.829], [-7.237, -2.6, 8.829], [-7.237, -6.672, 8.829], [-1.752, -2.6, 8.829], [-9.67, -2.596, 10.326], [-4.15, 1.475, 10.341], [-4.17, -2.603, 10.328], [-6.907, -1.472, 10.322], [-6.923, -5.551, 10.337], [-1.42, -1.467, 10.334], [-4.978, -4.707, 10.797], [-4.928, 3.442, 10.824], [-4.946, -0.634, 10.796], [-7.706, -3.444, 10.77], [-2.207, 0.631, 10.86], [-7.684, 0.63, 10.799], [-8.478, -1.474, 11.236], [-8.453, -5.542, 11.339], [-2.982, -1.482, 11.283], [-5.73, -2.591, 11.271], [-5.729, -6.673, 11.32], [-5.716, 1.481, 11.271], [-8.111, -2.591, 12.747], [-2.598, 1.48, 12.877], [-2.629, -2.599, 12.793], [-5.394, -5.55, 12.813], [-5.333, 2.574, 12.816], [-5.387, -1.502, 12.808], [-3.401, -4.655, 13.154], [-8.874, -4.662, 13.34], [-3.389, -0.647, 13.267], [-6.175, -3.474, 13.219], [-6.112, -7.545, 13.324], [-6.127, 0.583, 13.201], [-7.04, -1.477, 13.727], [-6.914, -5.535, 13.981], [-1.462, -1.512, 13.677], [-9.656, -2.532, 13.653], [-4.206, 1.42, 13.804], [-4.232, -2.62, 13.778], [-5.901, -1.93, 15.577], [-8.643, -5.92, 15.696], [-4.9, -4.486, 15.442], [-12.428, -7.387, 15.61], [-7.632, -8.524, 15.583], [-9.68, -3.411, 15.667], [-8.218, -1.404, 15.556], [-10.937, -5.498, 15.107], [-7.278, -4.006, 15.586], [-3.619, -2.302, 15.69], [-10.05, -7.888, 15.537], [-6.362, -6.48, 15.758], [-7.737, -2.562, 17.622], [-10.518, -6.588, 17.574], [-6.81, -5.212, 17.68], [-8.668, 0.165, 17.591], [-9.586, -9.264, 17.655], [-11.399, -3.918, 17.646], [-6.38, -0.513, 17.594], [-9.098, -4.578, 17.698], [-5.435, -3.203, 17.604], [-12.81, -5.928, 17.6], [-8.194, -7.274, 17.634], [-10.024, -1.855, 17.556], [-5.918, -1.855, 19.652], [-8.661, -5.927, 19.652], [-5.004, -4.57, 19.652], [-12.318, -7.284, 19.652], [-7.747, -8.641, 19.652], [-9.575, -3.212, 19.652], [-8.204, -1.177, 19.652], [-10.946, -5.248, 19.652], [-7.29, -3.891, 19.652], [-3.633, -2.534, 19.652], [-10.032, -7.962, 19.652], [-6.375, -6.605, 19.652], [-7.747, -2.534, 21.673], [-10.489, -6.605, 21.673], [-6.832, -5.248, 21.673], [-8.661, 0.18, 21.673], [-9.575, -9.319, 21.673], [-11.403, -3.891, 21.673], [-6.375, -0.498, 21.673], [-9.118, -4.57, 21.673], [-5.461, -3.212, 21.673], [-12.775, -5.927, 21.673], [-8.204, -7.284, 21.673], [-10.032, -1.855, 21.673]]}, "structure_relaxed_by_DFT": {"cell_angstrom": [[-5.485, 4.071, 0.0], [-5.485, -8.143, 0.0], [0.0, 0.0, 27.173]], "elements": ["B", "B", "B", "B", "B", "B", "Os", "Os", "Os", "Os", "Os", "Os", "B", "B", "B", "B", "B", "B", "B", "B", "B", "B", "B", "B", "Os", "Os", "Os", "Os", "Os", "Os", "B", "B", "B", "B", "B", "B", "B", "B", "B", "B", "B", "B", "Os", "Os", "Os", "Os", "Os", "Os", "B", "B", "B", "B", "B", "B", "B", "B", "B", "B", "B", "B", "Os", "Os", "Os", "Os", "Os", "Os", "B", "B", "B", "B", "B", "B", "Al", "Al", "Al", "Al", "Al", "Al", "Ni", "Ni", "Ni", "Ni", "Ni", "Ni", "Al", "Al", "Al", "Al", "Al", "Al", "Ni", "Ni", "Ni", "Ni", "Ni", "Ni", "Al", "Al", "Al", "Al", "Al", "Al", "Ni", "Ni", "Ni", "Ni", "Ni", "Ni", "Al", "Al", "Al", "Al", "Al", "Al", "Ni", "Ni", "Ni", "Ni", "Ni", "Ni"], "positions_angstrom": [[-7.196, -2.596, 5.5], [-7.196, -6.668, 5.5], [-7.196, 1.475, 5.5], [-4.453, -5.548, 5.5], [-4.453, 2.595, 5.5], [-4.453, -1.476, 5.5], [-8.029, -0.624, 5.966], [-8.029, -4.695, 5.966], [-2.544, -0.624, 5.966], [-5.286, -7.52, 5.967], [-5.286, 0.622, 5.967], [-5.286, -3.449, 5.967], [-6.059, -1.456, 6.246], [-6.059, -5.528, 6.246], [-6.059, 2.615, 6.246], [-8.802, -2.616, 6.247], [-3.316, 1.455, 6.247], [-3.316, -2.616, 6.247], [-5.69, -2.594, 7.864], [-5.69, -6.666, 7.864], [-5.69, 1.477, 7.864], [-8.433, -1.477, 7.864], [-8.433, -5.548, 7.864], [-2.948, -1.477, 7.864], [-6.463, -0.621, 8.377], [-6.463, -4.693, 8.377], [-0.978, -0.621, 8.377], [-9.205, -3.449, 8.376], [-3.72, 0.622, 8.376], [-3.72, -3.449, 8.376], [-4.494, -5.542, 8.829], [-4.494, 2.6, 8.829], [-4.494, -1.471, 8.829], [-7.237, -2.6, 8.829], [-7.237, -6.672, 8.829], [-1.752, -2.6, 8.829], [-9.684, -2.585, 10.313], [-4.166, 1.488, 10.322], [-4.182, -2.59, 10.31], [-6.922, -1.479, 10.303], [-6.938, -5.559, 10.323], [-1.433, -1.472, 10.317], [-4.992, -4.698, 10.796], [-4.937, 3.455, 10.819], [-4.958, -0.616, 10.79], [-7.714, -3.447, 10.77], [-2.218, 0.626, 10.839], [-7.694, 0.628, 10.789], [-8.48, -1.476, 11.235], [-8.463, -5.545, 11.328], [-2.985, -1.483, 11.276], [-5.728, -2.58, 11.263], [-5.739, -6.669, 11.312], [-5.721, 1.491, 11.262], [-8.121, -2.598, 12.749], [-2.618, 1.484, 12.875], [-2.645, -2.604, 12.801], [-5.404, -5.545, 12.821], [-5.352, 2.591, 12.828], [-5.398, -1.49, 12.815], [-3.397, -4.651, 13.116], [-8.886, -4.662, 13.305], [-3.4, -0.647, 13.232], [-6.17, -3.466, 13.174], [-6.125, -7.529, 13.277], [-6.121, 0.586, 13.163], [-7.04, -1.467, 13.726], [-6.917, -5.517, 13.949], [-1.479, -1.513, 13.708], [-9.645, -2.521, 13.692], [-4.212, 1.414, 13.797], [-4.242, -2.62, 13.76], [-5.918, -1.935, 15.59], [-8.652, -5.937, 15.68], [-4.9, -4.464, 15.441], [-12.436, -7.41, 15.589], [-7.631, -8.523, 15.577], [-9.676, -3.427, 15.68], [-8.247, -1.454, 15.511], [-10.954, -5.498, 15.095], [-7.285, -4.031, 15.519], [-3.621, -2.32, 15.668], [-10.06, -7.912, 15.507], [-6.353, -6.452, 15.716], [-7.736, -2.572, 17.591], [-10.52, -6.591, 17.545], [-6.802, -5.211, 17.646], [-8.662, 0.149, 17.564], [-9.58, -9.262, 17.637], [-11.396, -3.925, 17.619], [-6.368, -0.515, 17.568], [-9.092, -4.6, 17.695], [-5.426, -3.195, 17.616], [-12.817, -5.94, 17.581], [-8.184, -7.274, 17.624], [-10.025, -1.86, 17.552], [-5.915, -1.86, 19.631], [-8.658, -5.932, 19.631], [-5.001, -4.574, 19.631], [-12.315, -7.289, 19.631], [-7.744, -8.646, 19.631], [-9.572, -3.217, 19.631], [-8.201, -1.182, 19.631], [-10.943, -5.253, 19.631], [-7.287, -3.896, 19.631], [-3.63, -2.539, 19.631], [-10.029, -7.967, 19.631], [-6.372, -6.61, 19.631], [-7.744, -2.539, 21.652], [-10.486, -6.61, 21.652], [-6.83, -5.253, 21.652], [-8.658, 0.175, 21.652], [-9.572, -9.324, 21.652], [-11.4, -3.896, 21.652], [-6.372, -0.503, 21.652], [-9.115, -4.574, 21.652], [-5.458, -3.217, 21.652], [-12.772, -5.932, 21.652], [-8.201, -7.289, 21.652], [-10.029, -1.86, 21.652]]}, "notes_on_the_results": {"warnings": ["The ceramic's top, from which the height is taken, is at its highest B, and 0.29 Å above the bare face's. Of the atoms in its outer 1 Å, 3 of 12 B have risen by 0.11 to 0.30 Å, 1 of 6 Os has risen by 0.12 Å and 2 of 12 B have sunk by 0.11 to 0.16 Å. The rest have kept their heights within 0.1 Å."]}, "run_times": ["search of a film's placings with PET-MAD (120 atoms): 106 s on 16 vCPUs (AMD EPYC).", "r²SCAN+rVV10 relaxation of a slab, 5 runs (48 to 120 atoms): 47 to 261 s each on 16 vCPUs (AMD EPYC, Intel Xeon)."]}